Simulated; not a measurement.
{"formula": "Sr2Pt2Cd", "space_group": "Immm", "property": "relaxed structure and formation energy", "method": {"name": "r²SCAN", "program": "our DFT code", "known_error": "On alloys and other crystals with few anions or none in our tests, it missed measured formation enthalpies by 0.05 eV per atom and volumes by 1.5% on average. Its competing phases and elements may have used one too. Put on one zero, their energies agreed within 0.13 meV per atom in nine of ten, but about one magnetic run in fifty ended in another state."}, "notes": ["A learned potential took the relaxation's first steps, and DFT finished it. No distortion of lower symmetry was looked for, except any that an order of spins or orbitals brings, so the crystal may be unstable against one.", "The values with spin–orbit coupling rest on a further run, with no atom moved. All the others leave it out. In our tests on six compounds, our DFT code and VASP differed by 0.01 eV per atom on average in the coupling's effect on the formation energy.", "The hull is built from a list of measured and predicted phases of these elements, in the same method. Most of those were relaxed by a learned potential and then loosely by DFT, which in a few left the potential's cell as it was.", "In our tests the cohesive energies of 22 transition metals missed by 0.4 eV per atom on average, and a compound carries its elements' errors in proportion.", "The states at the Fermi level are averaged over about 0.1 eV.", "The formation energy is relative to fcc Sr (ferromagnetic in r²SCAN, unlike the real metal; the moments lower it by about 8 meV per atom), fcc Pt and hcp Cd.", "Our list of phases has no other structure of this formula, so none was compared."], "values": {"formation_energy_eV_per_atom": -0.811, "energy_above_hull_meV_per_atom": 1, "cohesive_energy_eV_per_atom": 4.02, "band_gap_eV": 0.0, "states_at_fermi_level_per_eV_per_atom": 0.45, "unenhanced_sommerfeld_coefficient_mJ_per_K2_per_mol_of_atoms": 1.05, "density_g_per_cm3": 9.04, "volume_Å3_per_atom": 24.9, "magnetic_order": "none", "formation_energy_with_spin_orbit_eV_per_atom": -0.775, "band_gap_with_spin_orbit_eV": 0.0, "states_at_fermi_level_with_spin_orbit_per_eV_per_atom": 0.45, "dimensions_of_bonding": 3, "is_polar": false, "nearest_neighbours_Å": {"Pt–Pt": 2.71, "Pt–Cd": 2.8, "Sr–Pt": 3.19}, "neighbours": {"Sr": "6 Pt (2 at 3.19 and 4 at 3.22 Å), 4 Cd (2 at 3.50 and 2 at 3.57 Å) and 5 Sr (1 at 3.67 and 4 at 3.86 Å)", "Pt": "2 Pt at 2.71 and 3.25 Å, 2 Cd at 2.80 Å and 6 Sr (2 at 3.19 and 4 at 3.22 Å)", "Cd": "4 Pt at 2.80 Å and 8 Sr (4 at 3.50 and 4 at 3.57 Å) [icosahedron]"}, "lowest_mixture_of_other_formulas": [{"formula": "SrPtCd", "space_group": "Pnma", "share_of_atoms": 0.6, "formation_energy_eV_per_atom": -0.752, "structure_is_from": "the Materials Project"}, {"formula": "SrPt", "space_group": "P6_3/mmc", "share_of_atoms": 0.4, "formation_energy_eV_per_atom": -0.902, "structure_is_by_analogy": true}], "energy_above_that_mixture_meV_per_atom": 1}, "measured": ["Measured at an unlisted temperature: a = 4.560 Å, b = 5.935 Å and c = 9.187 Å (Nawawi et al., Acta Crystallographica E, 2016; COD 2241454). The relaxed volume is 0.1% larger. In the measured cell, the relaxed fractional coordinates put every atom within 0.02 Å of its measured place.", "Measured: volume 24.86 Å³/atom (293 K, diffraction)."], "structure": {"cell": {"a": 4.552, "b": 5.966, "c": 9.168}, "sites": [["Sr", "4i", 0, 0, 0.2996], ["Pt", "4g", 0, 0.2726, 0], ["Cd", "2b", 0, 0.5, 0.5]], "relaxed_in": "r²SCAN", "before_relaxation": {"source": "a measured one from the Crystallography Open Database", "space_group": "Immm", "cell": {"a": 4.56, "b": 5.935, "c": 9.187}, "sites": [["Sr", "4i", 0, 0, 0.3], ["Pt", "4g", 0, 0.2697, 0], ["Cd", "2b", 0, 0.5, 0.5]]}}, "notes_on_the_results": {"notes": ["The relaxed crystal is itself among the listed phases, one from the Materials Project, and the Materials Project or the COD lists a sample in its space group.", "No lower state came from starting with parallel spins."]}, "run_times": {"relaxation_and_ground_state": ["Our DFT code, r²SCAN single point, 5 runs (5 atoms): from 8 s (72 k-points, spin-polarised) to 17 s (756 k-points) on 4 vCPUs (AMD EPYC), summing to 55 s.", "Our DFT code, r²SCAN relaxation (5 atoms, 288 k-points, 5 steps): 15 s on 4 vCPUs (AMD EPYC).", "Our DFT code, r²SCAN relaxation (5 atoms, 756 k-points, 4 steps): 13 s on 16 vCPUs (AMD EPYC).", "Our DFT code, r²SCAN single point with band energies (5 atoms, 432 k-points, bands at 268 k-points): 20 s on 4 vCPUs (AMD EPYC).", "Our DFT code, r²SCAN single point with density of states (5 atoms, 256 k-points, 2,048-point k-mesh for the density of states): 11 s on 4 vCPUs (AMD EPYC).", "Our DFT code, r²SCAN+SOC single point with density of states (5 atoms, 256 k-points, 2,048-point k-mesh for the density of states): 28 s on 16 vCPUs (AMD EPYC).", "Together these used 18 vCPU-minutes."]}}